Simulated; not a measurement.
{"formula": "Sc3PtGaAl2Ge2", "space_group": "Amm2", "property": "electric field gradients and quadrupole couplings", "method": {"name": "r²SCAN", "program": "dft", "known_error": "These runs use's own PAW data, which differ from the ground state's."}, "notes": ["The gradients are for atoms at rest. Vzz is the tensor's principal value of largest size. A coupling is the size of eQVzz/h, for the isotope's tabulated quadrupole moment Q (Stone, IAEA, INDC(NDS)-0833, 2021). A site's number counts its element's sites in the structure's order.", "Spin–orbit coupling is left out, which can move the gradients at and beside Pt. In our tests it moved some heavy elements' by next to nothing, and Bi's in Bi₂Se₃ by over half.", "We haven't compared a gradient at Pt with measurement, so the known error doesn't cover it."], "structure": {"cell": {"a": 4.058, "b": 11.522, "c": 6.719}, "sites": [["Sc", "2a", 0, 0, 0], ["Sc", "4d", 0, 0.2067, 0.3711], ["Pt", "2a", 0, 0, 0.5879], ["Ga", "2b", 0.5, 0, 0.339], ["Al", "4e", 0.5, 0.1191, 0.701], ["Ge", "4e", 0.5, 0.1688, 0.0781]], "relaxed_in": "r²SCAN", "starting_structure": "a calculated one from the Open Quantum Materials Database"}, "values": {"sites": {"Sc1": {"Vzz_1e21_V_per_m2": 0.73, "asymmetry": 0.0, "isotope": "45Sc", "quadrupole_coupling_size_MHz": 3.89, "highest_NQR_line_MHz": 0.834}, "Sc2": {"Vzz_1e21_V_per_m2": -0.66, "asymmetry": 0.39, "isotope": "45Sc", "quadrupole_coupling_size_MHz": 3.49, "highest_NQR_line_MHz": 0.736}, "Pt": {"Vzz_1e21_V_per_m2": 4.74, "asymmetry": 0.3, "Vzz_axis": "along c (towards a neighbouring Sc)"}, "Ga": {"Vzz_1e21_V_per_m2": -5.25, "asymmetry": 0.31, "isotope": "69Ga", "quadrupole_coupling_size_MHz": 21.7, "highest_NQR_line_MHz": 11.0}, "Al": {"Vzz_1e21_V_per_m2": -1.99, "asymmetry": 0.53, "isotope": "27Al", "quadrupole_coupling_size_MHz": 7.06, "highest_NQR_line_MHz": 2.02}, "Ge": {"Vzz_1e21_V_per_m2": -7.75, "asymmetry": 0.52, "isotope": "73Ge", "quadrupole_coupling_size_MHz": 36.8, "highest_NQR_line_MHz": 5.99}}}, "ground_state": {"method": "r²SCAN", "program": "dft", "energy_above_hull_meV_per_atom": 5, "magnetic_order": "none"}, "notes_on_the_results": {"notes": ["By Löwdin's projections in the DFT code, Pt's d orbitals hold 8.97 electrons, and dxy + dx²−y² − (dxz + dyz)/2 − dz² is −0.03, with z along the axis of Vzz. These counts move charge from anions to cations, so they compare only between sites with like neighbours, and to about 0.03 electron. A positive imbalance makes Vzz more positive, but uneven p orbitals, which aren't counted, often outweigh it.", "The gradient at Pt is what is left of large parts that cancel.", "At Sc1, Sc2, Ga, Al and Ge, a coarser mesh of k-points may change the gradient by up to a quarter, or by 0.04 × 10²¹ V/m² where it is small."]}, "run_times": {"this_property": ["r²SCAN single point with electric field gradients (9 atoms, 2,496 k-points): 83 s on 4 vCPUs (Intel Xeon).", "r²SCAN single point with electric field gradients on a coarser k-mesh as a check (9 atoms, 1,152 k-points): 2.7 min on 4 vCPUs (Intel Xeon).", "r²SCAN single point (9 atoms, 540 k-points): 43 s on 4 vCPUs (AMD EPYC).", "Together these used 19 vCPU-minutes."]}}